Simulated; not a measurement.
{"series": "Ions by the loss of Br from GeBr₃₋ₙIₙ, in the gas", "what_changes": "the number of Br ligands that I replaces, n", "about": "These values are gathered from the members' own records, and the series may have further members that aren't given here. A pair of members is compared in the methods that have both. The methods disagree on it if two put it in opposite orders, each by more than any stated margin, and it's otherwise too close to tell if one is within that margin. Signs are counted likewise. A percentage is null where the mean size is within the margin. Agreement between methods doesn't show that they're right.", "quantities": [{"quantity": "the threshold at 0 K of dissociative attachment, with the electron on what is lost, in eV", "methods_and_checks": ["A threshold is the least energy that an electron has to bring for the parts at rest, with no barrier or resonance calculated, and a negative one means that the step gives out energy. Single points in PySCF, in a triple-zeta basis with diffuse functions (quadruple zeta for CCSD(T)), on ωB97X-D3(BJ) structures, with a shared spin–orbit shift and, unless the value is vertical, zero-point energy. A member may never have been made. Each ion has the lowest form that any start reached. Other isomers weren't searched for, and may lie lower. Thresholds of attachment aren't checked against measurements."], "members": [{"member": "e⁻ + GeBr3 → GeBr2 + Br⁻", "ωB97M-V": -1.85, "PBE0-D3(BJ)": -1.65, "r²SCAN-D4": -1.62, "B2GP-PLYP-D3(BJ)": -1.74, "CCSD(T)": -1.84}, {"member": "e⁻ + GeBr2I → GeBrI + Br⁻", "ωB97M-V": -1.75, "PBE0-D3(BJ)": -1.56, "r²SCAN-D4": -1.53, "B2GP-PLYP-D3(BJ)": -1.64, "CCSD(T)": -1.74}, {"member": "e⁻ + GeBrI2 → GeI2 + Br⁻", "ωB97M-V": -1.66, "PBE0-D3(BJ)": -1.48, "r²SCAN-D4": -1.46, "B2GP-PLYP-D3(BJ)": -1.56, "CCSD(T)": -1.66}], "agreement": {"margin": 0.05, "all methods": {"on_each_member's_sign": {"agree": 3, "disagree": 0}, "on_each_pair's_order": {"agree": 3, "disagree": 0}}, "PBE0-D3(BJ) against ωB97M-V": {"on_each_member's_sign": {"agree": 3, "disagree": 0}, "on_each_pair's_order": {"agree": 3, "disagree": 0}, "mean_difference": 0.19, "mean_absolute_difference_as_percent_of_the_mean_size": 10.8, "mean_absolute_difference_in_changes_between_members_as_percent_of_their_mean_size": 10.5}, "r²SCAN-D4 against ωB97M-V": {"on_each_member's_sign": {"agree": 3, "disagree": 0}, "on_each_pair's_order": {"agree": 3, "disagree": 0}, "mean_difference": 0.217, "mean_absolute_difference_as_percent_of_the_mean_size": 12.4, "mean_absolute_difference_in_changes_between_members_as_percent_of_their_mean_size": 15.8}, "B2GP-PLYP-D3(BJ) against ωB97M-V": {"on_each_member's_sign": {"agree": 3, "disagree": 0}, "on_each_pair's_order": {"agree": 3, "disagree": 0}, "mean_difference": 0.107, "mean_absolute_difference_as_percent_of_the_mean_size": 6.1, "mean_absolute_difference_in_changes_between_members_as_percent_of_their_mean_size": 5.3}, "CCSD(T) against ωB97M-V": {"on_each_member's_sign": {"agree": 3, "disagree": 0}, "on_each_pair's_order": {"agree": 3, "disagree": 0}, "mean_difference": 0.00667, "mean_absolute_difference_as_percent_of_the_mean_size": 0.4, "mean_absolute_difference_in_changes_between_members_as_percent_of_their_mean_size": 5.3}}}, {"quantity": "the threshold at 0 K of dissociative ionisation, in eV", "methods_and_checks": ["A threshold is the least energy that an electron has to bring for the parts at rest, with no barrier or resonance calculated, and a negative one means that the step gives out energy. Single points in PySCF, in a triple-zeta basis with diffuse functions (quadruple zeta for CCSD(T)), on ωB97X-D3(BJ) structures, with a shared spin–orbit shift and, unless the value is vertical, zero-point energy. A member may never have been made. Each ion has the lowest form that any start reached. Other isomers weren't searched for, and may lie lower. The check that follows covers only the members that are marked as within it. On 16 measured thresholds of dissociative ionisation (of halomethanes, three hydrides and three carbonyls), ωB97M-V is off by a mean of 0.25 eV (2.1%), which passes the limit of 3% that was set beforehand, as do its trends."], "members": [{"member": "e⁻ + GeBr3 → GeBr2⁺ + Br + 2 e⁻", "ωB97M-V": 11.01, "PBE0-D3(BJ)": 11.15, "r²SCAN-D4": 11.21, "B2GP-PLYP-D3(BJ)": 11.08, "CCSD(T)": 11.08}, {"member": "e⁻ + GeBr2I → GeBrI⁺ + Br + 2 e⁻", "ωB97M-V": 10.75, "PBE0-D3(BJ)": 10.87, "r²SCAN-D4": 10.91, "B2GP-PLYP-D3(BJ)": 10.78, "CCSD(T)": 10.78}, {"member": "e⁻ + GeBrI2 → GeI2⁺ (rearranged) + Br + 2 e⁻", "note": "GeI2⁺ has 1 new I–I contact at a bonding distance (3.13 Å). So this value isn't comparable with an intact ion's.", "ωB97M-V": 10.48, "PBE0-D3(BJ)": 10.6, "r²SCAN-D4": 10.71, "B2GP-PLYP-D3(BJ)": 10.52, "CCSD(T)": 10.53}], "agreement": {"margin": 0.05, "all methods": {"on_each_member's_sign": {"agree": 3, "disagree": 0}, "on_each_pair's_order": {"agree": 3, "disagree": 0}}, "PBE0-D3(BJ) against ωB97M-V": {"on_each_member's_sign": {"agree": 3, "disagree": 0}, "on_each_pair's_order": {"agree": 3, "disagree": 0}, "mean_difference": 0.127, "mean_absolute_difference_as_percent_of_the_mean_size": 1.2, "mean_absolute_difference_in_changes_between_members_as_percent_of_their_mean_size": 3.8}, "r²SCAN-D4 against ωB97M-V": {"on_each_member's_sign": {"agree": 3, "disagree": 0}, "on_each_pair's_order": {"agree": 3, "disagree": 0}, "mean_difference": 0.197, "mean_absolute_difference_as_percent_of_the_mean_size": 1.8, "mean_absolute_difference_in_changes_between_members_as_percent_of_their_mean_size": 13.2}, "B2GP-PLYP-D3(BJ) against ωB97M-V": {"on_each_member's_sign": {"agree": 3, "disagree": 0}, "on_each_pair's_order": {"agree": 3, "disagree": 0}, "mean_difference": 0.0467, "mean_absolute_difference_as_percent_of_the_mean_size": 0.4, "mean_absolute_difference_in_changes_between_members_as_percent_of_their_mean_size": 7.5}, "CCSD(T) against ωB97M-V": {"on_each_member's_sign": {"agree": 3, "disagree": 0}, "on_each_pair's_order": {"agree": 3, "disagree": 0}, "mean_difference": 0.05, "mean_absolute_difference_as_percent_of_the_mean_size": 0.5, "mean_absolute_difference_in_changes_between_members_as_percent_of_their_mean_size": 7.5}}}, {"quantity": "the threshold at 0 K of dissociative attachment, with the electron on what remains, in eV", "methods_and_checks": ["A threshold is the least energy that an electron has to bring for the parts at rest, with no barrier or resonance calculated, and a negative one means that the step gives out energy. Single points in PySCF, in a triple-zeta basis with diffuse functions (quadruple zeta for CCSD(T)), on ωB97X-D3(BJ) structures, with a shared spin–orbit shift and, unless the value is vertical, zero-point energy. A member may never have been made. Each ion has the lowest form that any start reached. Other isomers weren't searched for, and may lie lower. Thresholds of attachment aren't checked against measurements."], "members": [{"member": "e⁻ + GeBr3 → GeBr2⁻ + Br", "ωB97M-V": -0.24, "PBE0-D3(BJ)": -0.04, "r²SCAN-D4": 0.01, "B2GP-PLYP-D3(BJ)": -0.1, "CCSD(T)": -0.22}, {"member": "e⁻ + GeBr2I → GeBrI⁻ + Br", "ωB97M-V": -0.28, "PBE0-D3(BJ)": -0.08, "r²SCAN-D4": -0.03, "B2GP-PLYP-D3(BJ)": -0.12, "CCSD(T)": -0.25}, {"member": "e⁻ + GeBrI2 → GeI2⁻ + Br", "ωB97M-V": -0.33, "PBE0-D3(BJ)": -0.11, "r²SCAN-D4": -0.07, "B2GP-PLYP-D3(BJ)": -0.15, "CCSD(T)": -0.29}], "agreement": {"margin": 0.05, "all methods": {"on_each_member's_sign": {"agree": 1, "disagree": 0, "too_close_to_tell": 2}, "on_each_pair's_order": {"agree": 0, "disagree": 0, "too_close_to_tell": 3}}, "PBE0-D3(BJ) against ωB97M-V": {"on_each_member's_sign": {"agree": 2, "disagree": 0, "too_close_to_tell": 1}, "on_each_pair's_order": {"agree": 1, "disagree": 0, "too_close_to_tell": 2}, "mean_difference": 0.207, "mean_absolute_difference_as_percent_of_the_mean_size": 72.9, "mean_absolute_difference_in_changes_between_members_as_percent_of_their_mean_size": 22.2}, "r²SCAN-D4 against ωB97M-V": {"on_each_member's_sign": {"agree": 1, "disagree": 0, "too_close_to_tell": 2}, "on_each_pair's_order": {"agree": 1, "disagree": 0, "too_close_to_tell": 2}, "mean_difference": 0.253, "mean_absolute_difference_as_percent_of_the_mean_size": 89.4, "mean_absolute_difference_in_changes_between_members_as_percent_of_their_mean_size": 11.1}, "B2GP-PLYP-D3(BJ) against ωB97M-V": {"on_each_member's_sign": {"agree": 3, "disagree": 0}, "on_each_pair's_order": {"agree": 0, "disagree": 0, "too_close_to_tell": 3}, "mean_difference": 0.16, "mean_absolute_difference_as_percent_of_the_mean_size": 56.5, "mean_absolute_difference_in_changes_between_members_as_percent_of_their_mean_size": 44.4}, "CCSD(T) against ωB97M-V": {"on_each_member's_sign": {"agree": 3, "disagree": 0}, "on_each_pair's_order": {"agree": 1, "disagree": 0, "too_close_to_tell": 2}, "mean_difference": 0.03, "mean_absolute_difference_as_percent_of_the_mean_size": 10.6, "mean_absolute_difference_in_changes_between_members_as_percent_of_their_mean_size": 22.2}}}]}